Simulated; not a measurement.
{"formula": "KPb2(CO3)2F", "space_group": "P6_3/mmc", "property": "spin–orbit splittings at the band edges", "method": {"name": "r²SCAN with spin–orbit coupling", "program": "dft", "known_error": "In our tests on 11 semiconductors with no atom heavier than tellurium, r²SCAN's split-off energies were typically 5% under the measured ones (in Carrier and Wei, arXiv:cond-mat/0403409), while its gaps are usually too narrow, and its spin splittings have had only one test against measurement (Sakano et al., arXiv:1205.3005)."}, "notes": ["The bands, and so the gap, were made self-consistent with spin–orbit coupling, with no atom moved.", "The crystal has an inversion, which with time reversal keeps every level twofold, so no band's spins are split.", "Coordinates of k are in the reciprocal axes of the conventional cell.", "The remaining notes are on the crystal's structure and ground state.", "The gap in r²SCAN+rVV10 is typically 20 to 30% too narrow, by our tests.", "With spin–orbit coupling a gap in r²SCAN+rVV10 is usually too narrow, so it needn't be nearer the real one than the gap without."], "values": {"r²SCAN_gap_without_the_coupling_eV": 3.73, "r²SCAN_gap_with_the_coupling_eV": 3.4, "valence_top_at": "near k = (0.42, 0.17, 0)", "conduction_bottom_at": "Γ", "valence_spin_splitting_meV": 0, "valence_spin_splitting_coefficient_α_eV_Å": 0, "conduction_spin_splitting_meV": 0, "conduction_spin_splitting_coefficient_α_eV_Å": 0}, "measured": ["Measured: band gap 3.9 eV (UV-vis absorption edge)."], "structure": {"cell": {"a": 5.272, "c": 13.755}, "sites": [["K", "2c", "1/3", "2/3", 0.25], ["Pb", "4f", "1/3", "2/3", 0.5803], ["C", "4e", 0, 0, 0.1057], ["O", "12k", 0.141, 0.282, 0.1052], ["F", "2d", "1/3", "2/3", 0.75]], "relaxed_in": "r²SCAN+rVV10", "starting_structure": "a measured one from the Crystallography Open Database"}, "ground_state": {"method": "r²SCAN+rVV10", "program": "dft", "energy_above_hull_meV_per_atom": 0, "magnetic_order": "none"}, "notes_on_the_results": {"notes": ["Without the coupling, neither edge is a threefold level that lies clear of the other bands, so no split-off energy is given."]}, "run_times": {"this_property": ["r²SCAN single point, 2 runs (24 atoms): 9 s (50 k-points) and 12 s (147 k-points) on 4 vCPUs (Intel Xeon 6975P-C).", "r²SCAN single point with band energies, 3 runs (24 atoms, 50 k-points): from 8 s (bands at 14 k-points) to 19 s (bands at 39 k-points) on 4 vCPUs, summing to 42 s.", "r²SCAN+SOC single point with band energies (24 atoms, 50 k-points, with a search for the band edges over many further k-points): 19 s on 16 vCPUs (AMD EPYC).", "Together these used 9.3 vCPU-minutes."]}}